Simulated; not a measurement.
{"formula": "MnPdIrO6", "space_group": "P-31c", "property": "plasma frequency and Fermi velocity", "method": {"name": "r²SCAN+U (U = 1.7 eV on Mn)", "program": "The DFT code and BoltzTraP2 26.3.1", "known_error": "In our tests on 28 metals, its plasma frequencies missed the measured ones by 13% in the median and were mostly too high, most of all in the magnets Fe and FeSn, at 1.7 and 2.6 times the measured."}, "notes": ["BoltzTraP2 interpolated the bands from 6656 irreducible k-points. The sums over the Fermi surface are at 300 K, without spin–orbit coupling. The plasma frequency is Drude's, unscreened. All electrons are taken to have one mean free path λ, which isn't calculated. Correlations that make electrons heavier are left out.", "These figures depend on the U, and this method can leave a real Mott insulator metallic.", "These are the figures of the magnetic order that is given, and can change much with that order.", "The remaining notes are on the crystal's structure and ground state.", "The magnetic orders were compared without spin–orbit coupling, which is strong on Ir, and can change which is lowest.", "r²SCAN+U can choose the wrong magnetic order, or give one to a crystal that really has none."], "caution": "Some of these results are doubtful; see the notes after them.", "values": {"plasma_frequency_eV": 0.88, "rms_fermi_velocity_1e5_m_per_s": 1.6, "resistivity_times_mean_free_path_1e-16_ohm_m2": 117, "lowest_plasma_frequency_eV": 0.64, "highest_plasma_frequency_eV": 0.99, "resistivity_times_mean_free_path_along_best_axis_1e-16_ohm_m2": 102, "resistivity_times_mean_free_path_along_worst_axis_1e-16_ohm_m2": 165, "spin_polarisation_of_current_percent": 100}, "structure": {"cell": {"a": 5.074, "c": 8.756}, "sites": [["Mn", "2b", 0, 0, 0], ["Pd", "2c", "1/3", "2/3", 0.25], ["Ir", "2d", "2/3", "1/3", 0.25], ["O", "12i", 0.0084, 0.3523, 0.6283]], "relaxed_in": "r²SCAN+U (U = 1.7 eV on Mn)", "starting_structure": "a calculated one from the Alexandria database"}, "ground_state": {"method": "r²SCAN+U", "program": "dft", "energy_above_hull_meV_per_atom": 121, "magnetic_order": "ferrimagnetic", "kind_of_order_is_decided_in_this_method": false}, "notes_on_the_results": {"notes": ["The plasma frequency is 0.99 eV in the ab plane and 0.64 along c, with a root mean square of 0.88.", "The resistivity times λ is 102 × 10⁻¹⁶ Ω m² in the ab plane and 165 along c, with a harmonic mean of 117.", "The mean plasma frequency is 0.88 eV for the majority spin and 0.00 eV for the minority spin, which add in squares. In these sums the two spins have 0.13 and 0.00 states per eV and atom. With one relaxation time, the current's spin polarisation is 100%, in favour of the majority spin.", "In this method it has few carriers, whose number rests on a slight overlap of the bands, so these figures are only rough.", "The remaining notes are on the crystal's structure and ground state.", "The crystal comes out as a metal with its U, which suits insulators: a U favours moments, and an order of charges or orbitals that would open a gap can be missed."]}, "run_times": {"this_property": ["r²SCAN+U single point with band energies, 28 runs (18 atoms, 600 k-points, spin-polarised): from 23 s (bands at 62 k-points) to 59 s (bands at 512 k-points) on 16 vCPUs (AMD EPYC), summing to 19 min.", "BoltzTraP2, band interpolation and Boltzmann transport, 5 runs (18 atoms): from 3 s (8 bands, 62 irreducible k-points) to 36 s (9 bands, 2,340 irreducible k-points) on 4 vCPUs (Intel Xeon), summing to 52 s.", "BoltzTraP2, band interpolation and Boltzmann transport (18 atoms, 9 bands, 6,656 irreducible k-points): 3.4 min on 32 vCPUs (AMD EPYC).", "Together these used 7.0 vCPU-hours."]}}